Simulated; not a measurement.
{"formula": "Ti2MnCo3", "space_group": "Cmmm", "property": "optical response and colour of a metal", "method": {"name": "r²SCAN", "program": "dft", "known_error": "In our tests on 21 metals, its reflectance near 633 nm missed the measured one by 4 percentage points in the median, but by 19 to 28 in copper, TiN and AuAl₂, and in an earlier test by 38 in VN."}, "notes": ["The spectrum is that of independent particles, without local fields or spin–orbit coupling. The free electrons' damping isn't calculated, but taken as 0.1 eV. The transitions between bands are smeared by 0.1 eV, and their lifetimes, which would smooth peaks and dips, are left out.", "A reflectance is a flat surface's at normal incidence, and the colour is that of its mirror reflection in daylight. They and ε are means over polarisations. The film is free-standing and has that mean ε, and the sunlight is AM1.5G. The sphere is far smaller than the wavelength, and a value for a range is a mean over photon energy.", "These are the figures of the magnetic order that is given, and can change much with that order. The plasma energy and colour can be far off if the moments are false.", "The lowest plasmon is taken as the first energy at which ε₁ rises through zero with an ε₂ under 2, or under 5 if that zero is sharp. The strongest peak of energy loss can lie far higher. Over 8 eV ε₁ often grazes zero, so the plasmon can be many eV wide, and another zero could have counted. Its energy hasn't been tested against measurement.", "The remaining notes are on the crystal's structure and ground state.", "r²SCAN puts the magnetic metals Cr, Fe and Co too low in energy beside many of their compounds, so one that has been made can seem unstable, most of all where that element is among its competing phases.", "r²SCAN can give a metal moments that are too large, or that the real one lacks, and can choose the wrong order."], "values": {"unscreened_plasma_energy_of_free_electrons_eV": 3.67, "least_unscreened_plasma_energy_over_polarisations_eV": 3.26, "polarisation_of_plasmon_and_onset": "along a", "lowest_plasmon_eV": 15.89, "interband_onset_eV": null, "reflectance_percent": {"450 nm": 56, "550 nm": 54, "633 nm": 50, "650 nm": 50}, "permittivity_at_633_nm": {"ε1": 19, "ε2": 21}, "interband_ε2": {"0.5 eV": 26, "0.75 eV": 21, "1 eV": 18, "1.25 eV": 15, "1.5 eV": 19, "2 eV": 22, "3 eV": 27, "5 eV": 8.7}, "colour_CIELAB": {"L*": 78, "a*": -2, "b*": -3, "C*": 3}, "sunlight_absorbed_by_an_opaque_piece_percent": 48, "daylight_through_a_10_nm_film_percent": 15, "width_of_hyperbolic_range_eV": 0.0, "absorption_of_a_small_sphere_in_water_um2_per_um3": {"400 to 700 nm": 7.4, "700 to 1350 nm": 4.0}, "mean_interband_ε2_from_800_to_2500_nm": 18}, "structure": {"cell": {"a": 4.137, "b": 12.427, "c": 2.987}, "sites": [["Ti", "4i", 0, 0.3368, 0], ["Mn", "2a", 0, 0, 0], ["Co", "2c", 0.5, 0, 0.5], ["Co", "4j", 0, 0.1685, 0.5]], "relaxed_in": "r²SCAN", "starting_structure": "a calculated one from the Alexandria database"}, "ground_state": {"method": "r²SCAN", "program": "dft", "energy_above_hull_meV_per_atom": 6, "magnetic_order": "ferromagnetic"}, "notes_on_the_results": {"notes": ["The free electrons' plasma energy is 3.67 eV (4.3 along a, 3.4 along b and 3.3 along c). The plasmon is given for light polarised along a, where the crystal conducts best. That polarisation's ε₁ first rises through zero at 0.98 eV, but with an ε₂ of 12 that is too damped to count as a plasmon. The lowest zero that is sharp, or has little loss, is the plasmon at 15.89 eV.", "Up to 8 eV, the mean ε₂ of the transitions between bands has a local peak of 30 at 2.5 eV. For light polarised along a, the ε₂ of the transitions between bands is already over 1 at 0.3 eV, the lowest energy that is looked at, so no onset is given. A clear window, in which it stays under 1 just above the plasmon, is looked for only where the plasmon lies under 5 eV.", "At 633 nm, depending on the polarisation, it reflects 50% along a, 50% along b and 52% along c, a contrast of 2 points.", "Between 0.5 and 5 eV, a small sphere of it in water absorbs with its most prominent peak at 0.99 eV, where its cross-section for each volume is 4.7 μm² per μm³ and ε is 0.68 + 12i for the polarisation that absorbs most. By 5 eV that cross-section has risen further, to 49. The sphere's plasmon needs ε₁ near −3.5 and a small ε₂.", "From 0.52 eV to 0.97 eV, ε₁ is negative for one polarisation and positive for another, and that is the widest of several such stretches. But to count as hyperbolic it has to be larger in size than ε₂ in both, and no such range is 0.05 eV wide. Within that stretch it comes nearest at 0.68 eV, where ε is −22 + 21i along a, −2.6 + 31i along b and 17 + 22i along c.", "The remaining notes are on the crystal's structure and ground state.", "The crystal lies 6 meV per atom above another structure of this formula, one built by analogy with a form of Ti₂Co₃Ga, in space group P-3m1."]}, "run_times": {"this_property": ["r²SCAN single point with independent-particle optics (6 atoms, 1,056 k-points, 528-point k-mesh for the optics, 104 bands, k·p interpolation between the k-points, spin-polarised): 2.6 min on 4 vCPUs (AMD EPYC)."]}}